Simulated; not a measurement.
{"formula": "NaSbTeO6", "space_group": "P-31c", "property": "refractive index and optical absorption", "method": {"name": "r²SCAN by independent particles, moved to HSE06's gap, without excitons, local fields, phonons or spin–orbit coupling", "program": "dft", "known_error": "In our tests on 54 crystals with direct gaps over 1.2 eV, it missed the refractive index measured below the gap by 3% on average, while Abbe numbers were about a quarter too high, and absorption near the edge was often only half the measured."}, "notes": ["If p, d or f levels of Sb and Te form a band edge, spin–orbit coupling mixes them, which can brighten a weak or forbidden transition, though not one that parity forbids, and can shrink the spread between polarisations.", "The remaining notes are on the crystal's structure and ground state.", "The gap in r²SCAN is typically 20 to 30% too narrow, by our tests."], "structure": {"cell": {"a": 5.219, "c": 10.25}, "sites": [["Na", "2b", 0, 0, 0], ["Sb", "2c", "1/3", "2/3", 0.25], ["Te", "2d", "2/3", "1/3", 0.25], ["O", "12i", 0.0085, 0.3787, 0.6443]], "relaxed_in": "r²SCAN", "starting_structure": "a calculated one from the Alexandria database"}, "values": {"refractive_index_at_long_wavelengths": 1.78, "electronic_permittivity": 3.16, "refractive_index_at_589_nm": 1.81, "refractive_index_at_589_nm_by_polarisation": {"across c": 1.83, "along c": 1.75}, "birefringence_at_long_wavelengths": 0.082, "birefringence_at_589_nm": 0.086, "abbe_number": 42, "onset_of_direct_absorption_at_1_per_μm_eV": 4.89, "onset_above_band_gap_eV": 0.48, "onset_of_direct_absorption_at_10_per_μm_eV": 5.5, "direct_absorption_at_589_nm_per_μm": 0, "efficiency_of_an_ideal_solar_cell_0.5_μm_thick_by_direct_absorption_percent": 0.0}, "ground_state": {"method": "r²SCAN", "program": "dft", "energy_above_hull_meV_per_atom": 0, "magnetic_order": "none"}, "notes_on_the_results": {"notes": ["Every transition is moved up by 1.15 eV, which makes the least direct gap 4.64 eV, as in HSE06. The band gap in HSE06 is 4.41 eV, and without phonons nothing is absorbed between the two.", "The transition across r²SCAN's least direct gap, at Γ, is weak: its Kane energy 2|p|²/m is 0.02 eV, as a mean over polarisations (0.04 across c and 0.00 along c). That is summed over the 2 transitions within about 0.03 eV of the lowest. The first transition at that point whose mean Kane energy is 1 eV or more lies 0.29 eV higher.", "Some polarisation reaches 1 per μm at 4.83 eV, and at 4.97 eV all of them do, a spread of 0.15 eV. By axis, it is first reached at 4.97 eV across c and 4.83 eV along c.", "Up to 12 eV, the mean ε₂, smoothed by 0.1 eV, has peaks of 2.0 at 6.5 eV and 6.7 at 10.7 eV.", "The onsets share the error of HSE06's gap. In our tests on crystals other than halides to which it gave 4 to 6 eV, HSE06 missed 14 measured band gaps by 0.4 eV on average, nearly always too narrow, and 28 edges of absorption by as much, either way."]}, "run_times": {"this_property": ["HSE06 single point with band energies (18 atoms, 32 k-points, bands at 1 k-point): 14 s on 16 vCPUs (AMD EPYC).", "r²SCAN single point with independent-particle optics (18 atoms, 75 k-points, 129 bands, k·p interpolation between the k-points): 72 s on 4 vCPUs (Intel Xeon).", "r²SCAN single point with independent-particle optics (18 atoms, 75 k-points, 1 k-point for the optics, 29 empty bands): 21 s on 4 vCPUs (Intel Xeon).", "Together these used 9.9 vCPU-minutes."]}}